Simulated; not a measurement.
{"formula": "SrCuInS3", "space_group": "P2_1/m", "property": "point defect", "of": {"defect": "La on Sr's site"}, "method": {"name": "HSE06 supercell at one k-point, with the atoms held where r²SCAN left them after a search in PBEsol, and corrected for its size", "program": "VASP 6.6.1, with our DFT code for the band gap and the permittivities, our DFT code for the search for higher spins, and pydefect 0.10.1 for the correction"}, "notes": ["Charges from +1 to −1 were calculated, in a supercell of 48 atoms whose images lie 10.2 Å apart. There, at one mean-value k-point, away from Γ, VASP relaxed eleven defect structures with PBEsol, and then, with r²SCAN, the best at each charge that the defect held. A relaxation stops, often at its first step in the second functional, once it is predicted to gain under 4 meV more in the first or 8 meV in the second, and that gain is counted. One that runs out of steps may have up to 50 meV left. The size correction (after Kumagai and Oba) uses a static permittivity of 12 to 21 by axis.", "This La has its usual valence at a charge of +1, so at −1 the last electrons may be trapped on the host's atoms beside it. Only the nearest neighbours are listed, so longer bonds may be left out.", "The remaining notes are on the crystal's structure and ground state.", "r²SCAN puts Cu's and Ag's filled d levels too high, so such a compound's gap is typically 0.6 to 1.1 eV too narrow, and can close."], "caution": "Some of these results are doubtful; see the notes after them.", "values": {"host_band_gap_eV": 1.67, "stable_charges": [1, -1], "further_charges_may_be_stable": true, "transition_levels": [{"charges": "+1/-1", "above_valence_band_eV": null, "below_conduction_band_eV": null}]}, "structure": {"cell": {"a": 8.117, "b": 3.914, "c": 8.478, "beta": 104.28}, "sites": [["Sr", "2e", 0.1881, 0.25, 0.2435], ["Cu", "2e", 0.0696, 0.25, 0.5795], ["In", "2e", 0.667, 0.25, 0.1561], ["S", "2e", 0.1117, 0.25, 0.8631], ["S", "2e", 0.56, 0.25, 0.8422], ["S", "2e", 0.7754, 0.25, 0.4702]], "relaxed_in": "r²SCAN", "starting_structure": "a calculated one from the Open Quantum Materials Database"}, "ground_state": {"method": "r²SCAN", "program": "our DFT code", "energy_above_hull_meV_per_atom": 48, "magnetic_order": "none"}, "notes_on_the_results": {"notes": ["VASP then ran HSE06 on three of the defect's structures and on the perfect cell, with the atoms held. Those are the states that were stable in r²SCAN or might become so, with any other spin that lay lowest in PBEsol but that neither of the two could hold, and the hybrid hasn't tested any other charge. The valence-band top is the perfect cell's highest level, moved by r²SCAN's step from its k-point to the true top, and the gap of 1.7 eV is HSE06's by our DFT code.", "As the Fermi level rises through the gap, the defect's charge goes from +1 to −1. A charge between +1 and −1 may be stable too.", "At a charge of +1, it has 7 S at 2.96 to 3.10 Å and 3 Cu at 3.16 to 3.39 Å, where Sr had 7 S at 3.05 to 3.13 Å and 3 Cu at 3.22 to 3.46 Å. At a charge of −1, it has 7 S at 2.82 to 3.15 Å and 3 Cu at 3.16 to 3.50 Å, where Sr had 7 S at 3.05 to 3.13 Å and 3 Cu at 3.22 to 3.46 Å.", "Where a closed shell's last filled and first empty orbitals lay close in energy and were at least partly localised, our DFT code relaxed it in r²SCAN both without spin and as a triplet. For the charge of −1, where they lay 0.50 eV apart, the triplet lies 0.27 eV higher than the closed shell once the spread carriers have moved with the band edges (0.26 eV higher before). Our DFT code then ran HSE06 on both spins, each held at its own structure in r²SCAN. In HSE06 the triplet at −1 is 0.43 eV higher than the closed shell. At the closed shell's structure instead, the triplet lies 0.81 eV higher than the closed shell. No state with opposed spins and no net moment was sought.", "Where La has a partly filled d or f shell, its levels are less sure, since its structures and spins come from semilocal functionals, and a hybrid too can misplace such a shell. At a charge of −1 the extra electrons spread widely from each of the search's usual starting structures that settled in PBEsol, whose conduction band lies too low. So four distorted starting structures were relaxed again at a k-point where that band lies 0.13 eV higher. The lowest structure that kept those electrons localised was relaxed in r²SCAN at the usual k-point, and kept them there too.", "No starting structure put a second electron into the first one's distortion, so a state with two may lie lower than any here, which would deepen its level or add one.", "A charge of 0 came out stable in r²SCAN, and here its energy is only an estimate, so the level that skips it may be false.", "The level (+1/−1) lies so near the conduction-band bottom that the charge −1 may not be stable.", "At one or more charges, the potentials at the distant atoms, on which the correction for the supercell's size is aligned, disagree among themselves. So that correction is unusually uncertain there, and the values that it's likeliest to spoil aren't given."], "on_the_method": {"known_error": "Twenty donors' levels were 0.13 eV from measured ones on average, but the eight deeper than 0.1 eV were 0.3 off and the worst 1.2."}}, "run_times": {"this_property": ["Our DFT code, r²SCAN single point (12 atoms, 36 k-points): 11 s on 4 vCPUs (Intel Xeon).", "Our DFT code, HSE06 single point with band energies (12 atoms, 70 k-points, bands at 1 k-point): 97 s on 16 vCPUs (AMD EPYC).", "Our DFT code, r²SCAN single point with band energies (12 atoms, 72 k-points, bands at 4 k-points): 20 s on 4 vCPUs (Intel Xeon).", "Our DFT code, r²SCAN DFPT Γ-point phonons, permittivity and Born charges with their ground state (12 atoms, 80 k-points, further k-points of its own for the field's response): 91 s on 16 vCPUs (Intel Xeon).", "pydefect, finite-size charge corrections, 24 runs: 2 to 5 s each on 4 vCPUs (Intel Xeon), summing to 58 s.", "Our DFT code, r²SCAN relaxation of a supercell's atoms, to compare its spins, 2 runs (48 atoms, 1 k-point): 39 s (3 steps) and 2.4 min (spin-polarised, 4 steps) on 4 vCPUs.", "Our DFT code, HSE06 single point of a supercell, to compare its spins, 3 runs (48 atoms, 1 k-point): from 52 s to 7.3 min (spin-polarised) on 4 vCPUs (Intel Xeon), summing to 15 min.", "Its runs, timed or not, include those on the perfect crystal, and the semilocal search for the defect's structures."]}}